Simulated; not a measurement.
{"formula": "ScNi4Pt", "space_group": "F-43m", "property": "optical response and colour of a metal", "method": {"name": "r²SCAN", "program": "dft", "known_error": "In our tests on 21 metals, its reflectance near 633 nm missed the measured one by 4 percentage points in the median, but by 19 to 28 in copper, TiN and AuAl₂, and in an earlier test by 38 in VN."}, "notes": ["The spectrum is that of independent particles, without local fields or spin–orbit coupling. The free electrons' damping isn't calculated, but taken as 0.1 eV. The transitions between bands are smeared by 0.1 eV, and their lifetimes, which would smooth peaks and dips, are left out.", "A reflectance is a flat surface's at normal incidence, and the colour is that of its mirror reflection in daylight. They and ε are means over polarisations. The film is free-standing and has that mean ε, and the sunlight is AM1.5G. The sphere is far smaller than the wavelength, and a value for a range is a mean over photon energy. The dip is the lowest clear local minimum from 390 to 750 nm, and its place is only rough.", "These are the figures of the magnetic order that is given, and can change much with that order. The plasma energy and colour can be far off if the moments are false.", "The lowest plasmon is taken as the first energy at which ε₁ rises through zero with an ε₂ under 2, or under 5 if that zero is sharp.", "The remaining notes are on the crystal's structure and ground state.", "r²SCAN can give a metal moments that are too large, or that the real one lacks, and can choose the wrong order."], "structure": {"cell": {"a": 6.711}, "sites": [["Sc", "4a", 0, 0, 0], ["Ni", "16e", 0.6237, 0.6237, 0.6237], ["Pt", "4c", 0.25, 0.25, 0.25]], "relaxed_in": "r²SCAN", "starting_structure": "a calculated one from the Alexandria database"}, "values": {"unscreened_plasma_energy_of_free_electrons_eV": 3.48, "lowest_plasmon_eV": null, "interband_onset_eV": null, "reflectance_percent": {"450 nm": 56, "550 nm": 58, "633 nm": 63, "650 nm": 64}, "permittivity_at_633_nm": {"ε1": -8.1, "ε2": 22}, "dip_in_reflectance": {"wavelength_nm": 390, "reflectance_percent": 45}, "interband_ε2": {"0.5 eV": 75, "0.75 eV": 65, "1 eV": 65, "1.25 eV": 43, "1.5 eV": 38, "2 eV": 21, "3 eV": 11, "5 eV": 7.1}, "plasmonic_quality_−ε1/ε2_at_633_nm": 0.37, "colour_CIELAB": {"L*": 81, "a*": 1, "b*": 3, "C*": 3}, "sunlight_absorbed_by_an_opaque_piece_percent": 36, "daylight_through_a_10_nm_film_percent": 22, "absorption_of_a_small_sphere_in_water_um2_per_um3": {"400 to 700 nm": 16, "700 to 1350 nm": 3.6}, "mean_interband_ε2_from_800_to_2500_nm": 57}, "ground_state": {"method": "r²SCAN", "program": "dft", "energy_above_hull_meV_per_atom": 18, "magnetic_order": "ferromagnetic"}, "notes_on_the_results": {"notes": ["The mean ε₁ first rises through zero at 0.46 eV, but with an ε₂ of 84 that is too damped to count as a plasmon. The mean ε has no plasmon up to 24 eV.", "The mean ε₂ of the transitions between bands is already over 1 at 0.3 eV, the lowest energy that is looked at, so no onset is given.", "Between 0.5 and 5 eV, a small sphere of it in water absorbs with its most prominent peak at 3.04 eV, where its cross-section for each volume is 29 μm² per μm³ and ε is −1.9 + 11i. By 5 eV that cross-section has risen further, to 73. The sphere's plasmon needs ε₁ near −3.5 and a small ε₂."]}, "run_times": {"this_property": ["r²SCAN single point with independent-particle optics (6 atoms, 12×12×12 k-mesh, 107 bands, k·p interpolation between the k-points, spin-polarised): 2.0 min on 4 vCPUs (AMD EPYC)."]}}